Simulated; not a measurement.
{"formula": "BaSb2As", "space_group": "C2/m", "property": "orbital make-up of the electronic states", "method": {"name": "r²SCAN+rVV10, with Löwdin's projections of the states", "program": "our DFT code", "known_error": "In our tests on 61 crystals, our DFT code and VASP agreed within 0.05 eV on a centre and 1 point on a share nine times in ten, but another choice of orbitals often changes a share by 10 to 60% of itself, and typically moves a centre by 0.1 eV, or by 0.3 for an early metal's d and 0.7 for a metal's p."}, "notes": ["Our DFT code projects the states on free atoms' orbitals, made orthogonal by Löwdin's method, and our own script averages over energy, so counts and shares are approximate.", "A shell's centre is the mean energy of the middle 80% of its filled states, over all its element's atoms, and its marks are the means around their 10% and 90% points. Its count includes its share of the bonds, so a formally empty shell has one too.", "Energies are from the Fermi level, and states are counted down to −17 eV. A shell may have gaps between its marks, so its centre is a mean and needn't be a level. Weight in a distant band can pull a mark far out, and the centre too.", "Densities of states are of both spins, and are converged to about 5%, except beside narrow peaks and in dips. Those at the Fermi level are averaged over about 0.1 eV, so beside a steep edge they take in its tail.", "The rest of the states lies in shells that aren't named, such as most elements' outer s, or in no orbital, as between the atoms. Most metals' empty p shells aren't projected on, so their neighbours' counts and shares take in part of that weight.", "The empty d shell of Ba is projected on for the shares, and not for the counts.", "The d shell of Ba is wide enough to take in part of the neighbours' states, so its weight at the Fermi level can be too high.", "These states are calculated without spin–orbit coupling, which would split Ba 5p and Sb 5p."], "values": {"filled_shells": {"Ba 5p": {"electrons_per_atom": 6.0, "centre_eV": -13.99, "lower_mark_eV": -14.2, "upper_mark_eV": -13.4}, "Sb 5s": {"electrons_per_atom": 1.8, "centre_eV": -9.32, "lower_mark_eV": -11.8, "upper_mark_eV": -5.6}, "Sb 5p": {"electrons_per_atom": 3.7, "centre_eV": -2.7, "lower_mark_eV": -6.8, "upper_mark_eV": -1.0}, "As 4s": {"electrons_per_atom": 1.7, "centre_eV": -11.41, "lower_mark_eV": -13.5, "upper_mark_eV": -5.9}, "As 4p": {"electrons_per_atom": 3.5, "centre_eV": -3.76, "lower_mark_eV": -8.4, "upper_mark_eV": -1.7}}, "states_at_the_fermi_level_per_eV_per_atom": 0.14, "mean_states_per_eV_per_atom_in_ranges_from_the_fermi_level": {"−1.5 to 0 eV": 0.35, "−0.3 to 0 eV": 0.12, "0 to 0.3 eV": 0.2, "0 to 1.5 eV": 0.51}, "shares_at_the_fermi_level_percent": {"Sb 5p": 54, "Ba 5d": 18, "As 4p": 15, "As 4s": 5, "Sb 5s": 3, "the rest": 5}, "states_at_the_fermi_level_per_eV_per_atom_of_its_element": {"Ba 5d": 0.1, "Sb 5s": 0.009, "Sb 5p": 0.15, "As 4s": 0.028, "As 4p": 0.082}}, "structure": {"cell": {"a": 10.749, "b": 8.363, "c": 6.325, "beta": 113.32}, "sites": [["Ba", "4i", 0.1731, 0, 0.3394], ["Sb", "8j", 0.127, 0.23, 0.8014], ["As", "4i", 0.4934, 0, 0.7988]], "relaxed_in": "r²SCAN+rVV10", "starting_structure": "a calculated one from the Open Quantum Materials Database"}, "ground_state": {"method": "r²SCAN+rVV10", "program": "our DFT code", "energy_above_hull_meV_per_atom": 47, "magnetic_order": "none"}, "notes_on_the_results": {"notes": ["Within 1.5 eV of the Fermi level the density of states, per eV and atom and averaged over about 0.1 eV, is highest (0.84) at +1.10 eV. Within 1.5 eV of the Fermi level it is lowest (0.11) at −0.25 eV."]}, "run_times": {"this_property": ["Our DFT code, r²SCAN+rVV10 single point with density of states, 2 runs (8 atoms, 6×6×6 k-mesh, 1,452-point k-mesh for the density of states): 41 to 48 s each on 16 vCPUs (AMD EPYC).", "Of these, the runs added for the analysis of the shells (methods run: r²SCAN+rVV10) used 13 vCPU-minutes.", "Of these, the runs added for the analysis of the Fermi level (methods run: r²SCAN+rVV10) used 11 vCPU-minutes.", "A calculation may also rest on runs that weren't added for it."]}}